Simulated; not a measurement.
{"formula": "Sc2SnP", "space_group": "R-3m", "property": "Bader charges", "method": {"name": "r²SCAN, with Bader's analysis of the density", "program": "our DFT code", "known_error": "In our tests on over 100 crystals, our DFT code's and VASP's mean charges of an element differed by 0.01 e in the median, and by about 0.3 e at most, in perchlorates, where our DFT code's match a calculation with all the electrons."}, "notes": ["A Bader charge is not an oxidation state: in a salt it's usually smaller, and in an alloy it also counts how the atoms share the space.", "Our own script averages the atoms' charges, and gives any maximum of the density on a bond between two like atoms of a non-metal or metalloid to those atoms.", "Electrons between the atoms, as in an electride, count as an atom's unless the density has a maximum there.", "The values leave out spin–orbit coupling."], "values": {"mean_charges_e": {"Sc": 1.57, "Sn": -1.24, "P": -1.91}, "mean_basin_volumes_Å3": {"Sc": 11.7, "Sn": 36.1, "P": 27.2}}, "structure": {"cell": {"a": 3.686, "c": 22.125}, "sites": [["Sc", "6c", 0, 0, 0.2331], ["Sn", "3a", 0, 0, 0], ["P", "3b", 0, 0, 0.5]], "relaxed_in": "r²SCAN", "starting_structure": "a calculated one from the Alexandria database"}, "ground_state": {"method": "r²SCAN", "program": "our DFT code", "energy_above_hull_meV_per_atom": 31, "magnetic_order": "none"}, "run_times": {"this_property": ["Our DFT code, r²SCAN single point with Bader charges (4 atoms, 2,700 k-points): 19 s on 4 vCPUs (AMD EPYC)."]}}